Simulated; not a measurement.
{"formula": "Sr3WO6", "space_group": "R-3", "property": "lattice thermal conductivity", "of": {"temperature_K": 300}, "method": {"name": "the phonons' Boltzmann equation with three-phonon, four-phonon and isotope scattering, and wave-like tunnelling between branches, on forces from r²SCAN", "program": "The DFT code, phono3py 4.13 and FourPhonon 1.3, with our own scripts for the force constants", "known_error": "In our test of r²SCAN near 300 K on 44 crystals that are bonded in three dimensions, it lay typically 13% above single crystals' measured values and 50% above polycrystals', and one in ten was off by a factor of 2."}, "notes": ["The crystal is taken as perfectly ordered, and any mixing of its elements on one kind of site, as in a solid solution, would usually lower the conductivity, and greatly if their masses differ widely.", "The conductivity is a mean over directions, for the perfect lattice as it is at 0 K, whether or not that survives to this temperature.", "The force constants were fitted to the forces in 70 randomly displaced supercells, with Born charges found by perturbation theory with r²SCAN.", "The strongest bonds set the cubic forces' share, which says little of a loosely held atom.", "The carriers' medians are weighted by the heat that each mode carries, and that of the free path needn't be the product of the other two. These medians follow whichever modes still carry the heat, so more scattering can raise them.", "Branches are counted from the lowest at each wavevector.", "The phonons' mesh has 375 wavevectors, and a listed mode's share of the heat is that of all its equivalent wavevectors together. The modes nearest Γ also stand for the longer waves that the mesh misses, so their shares, and those of the lowest frequencies, depend on the mesh.", "Tunnelling between branches is in the conductivity, and is left out of the shares of the heat and of the medians.", "An element's sites are numbered in the order in which the structure lists them.", "Wavevectors q are in the reciprocal axes of the conventional cell.", "The values leave out spin–orbit coupling.", "The remaining notes are on the crystal's structure and ground state.", "In a wide-gap oxide of Ti, V, Nb, Ta, Mo or W, the gap in r²SCAN is typically 0 to 15% below the measured edge of absorption, by our tests."], "values": {"conductivity_W_per_m_K": 5.3, "conductivity_by_axis_W_per_m_K": {"a": 5.6, "b": 5.6, "c": 4.8}, "isotopically_pure_conductivity_W_per_m_K": 5.3, "conductivity_in_100_nm_grains_W_per_m_K": 3.1, "conductivity_by_axis_within_one_100_nm_grain_W_per_m_K": {"a": 3.3, "b": 3.3, "c": 2.8}, "frequency_below_which_heat_is_carried_in_100_nm_grains_cm-1": {"50%": 57, "90%": 149}, "percent_of_heat_by_the_lowest_three_branches_in_100_nm_grains": 72, "lattice_thermal_diffusivity_mm2_per_s": 2.5, "isochoric_heat_capacity_MJ_per_m3_K": 2.1, "heat_carriers": {"median_free_path_nm": 67, "median_speed_km_per_s": 2.5, "median_lifetime_ps": 23, "percent_of_heat_capacity_that_carries_half_the_heat": 0.58}, "frequency_below_which_heat_is_carried_cm-1": {"50%": 46, "90%": 104}, "percent_of_heat_by_frequency_cm-1": {"0 to 20": 8, "20 to 40": 30, "40 to 60": 31, "60 to 80": 15, "80 to 100": 4, "100 to 120": 2, "120 to 140": 2, "140 to 160": 2, "over 160": 5}, "percent_of_heat_by_branch": {"1": 26, "2": 29, "3": 28, "4": 3, "5": 2, "6": 1, "7 to 60": 10}, "modes_that_carry_the_most_heat": [{"branch": 3, "at": "q = (1/5, 0, 0)", "equivalent_wavevectors": 6, "frequency_cm-1": 42, "speed_km_per_s": 5.2, "lifetime_ps": 37, "percent_of_heat": 8.3}, {"branch": 2, "at": "q = (1/5, 0, 0)", "equivalent_wavevectors": 6, "frequency_cm-1": 23, "speed_km_per_s": 3.0, "lifetime_ps": 79, "percent_of_heat": 5.7}, {"branch": 3, "at": "q = (0, 1/5, 1/5)", "equivalent_wavevectors": 6, "frequency_cm-1": 50, "speed_km_per_s": 5.0, "lifetime_ps": 24, "percent_of_heat": 4.0}, {"branch": 1, "at": "q = (1/5, 0, 0)", "equivalent_wavevectors": 6, "frequency_cm-1": 17, "speed_km_per_s": 2.2, "lifetime_ps": 100, "percent_of_heat": 3.9}, {"branch": 3, "at": "q = (1/5, 0, 1/5)", "equivalent_wavevectors": 6, "frequency_cm-1": 50, "speed_km_per_s": 5.0, "lifetime_ps": 19, "percent_of_heat": 3.0}, {"branch": 2, "at": "q = (1/5, 0, 1/5)", "equivalent_wavevectors": 6, "frequency_cm-1": 28, "speed_km_per_s": 2.9, "lifetime_ps": 56, "percent_of_heat": 3.0}, {"branch": 3, "at": "q = (0, 0, 1/5)", "equivalent_wavevectors": 2, "frequency_cm-1": 29, "speed_km_per_s": 4.8, "lifetime_ps": 61, "percent_of_heat": 2.9}, {"branch": 2, "at": "q = (0, 1/5, 1/5)", "equivalent_wavevectors": 6, "frequency_cm-1": 26, "speed_km_per_s": 2.8, "lifetime_ps": 48, "percent_of_heat": 2.5}], "heat_capacity_weighted_anharmonic_linewidth_percent_of_frequency": 2.3, "cubic_forces_at_classical_thermal_displacements_percent_of_harmonic": 16, "four_phonon_percent_of_heat_carrying_phonons_scattering": 4, "tunnelling_percent_of_conductivity": 6}, "structure": {"cell": {"a": 9.828, "c": 11.479}, "sites": [["Sr", "18f", 0.0403, 0.2696, 0.2061], ["W", "3a", 0, 0, 0], ["W", "3b", 0, 0, 0.5], ["O", "18f", 0.0256, 0.1707, 0.9013], ["O", "18f", 0.0259, 0.1764, 0.4071]], "relaxed_in": "r²SCAN", "starting_structure": "a calculated one from the Alexandria database"}, "ground_state": {"method": "r²SCAN", "program": "dft", "energy_above_hull_meV_per_atom": 22, "magnetic_order": "none"}, "notes_on_the_results": {"notes": ["The conductivity would be 4% higher without four-phonon scattering, and unchanged in the relaxation-time approximation.", "Our own correction for the longest sound waves, which phono3py's mesh samples poorly, gives 17% of the conductivity.", "The grains' walls are taken to scatter every phonon. The conductivity in grains includes 0.33 W/(m K) of tunnelling, which was calculated again with the walls' scattering added to the modes' widths. The values by axis within one grain include tunnelling.", "Tunnelling isn't calculated again for the mean values without four-phonon scattering and with one isotope of each element, but is held at 0.33 W/(m K).", "By the fitted force constants, the lowest optical mode at Γ is 84 cm⁻¹, with 61% of its kinetic energy on Sr, 28% on W (20% on W1) and 10% on O; and the lowest mode of the waves that double the cell, at q = (1/2, 0, 1/2), is 55 cm⁻¹, with 50% of its kinetic energy on Sr, 36% on W (36% on W2) and 14% on O (12% on O2). A mode can be low because its atoms are heavy, so these shares needn't show which atom is held most loosely.", "A separate calculation of its harmonic spectrum, by frozen waves, found no imaginary mode at its own wavevectors.", "The remaining notes are on the crystal's structure and ground state.", "The crystal lies 22 meV per atom above another structure of this formula, one from the Materials Project in space group P1."]}, "run_times": {"this_property": ["Drawing of randomly displaced supercells: 2 s on 4 vCPUs (Intel Xeon).", "r²SCAN single point, 62 runs: from 7 s (100 atoms, 2 k-points) to 39 s (100 atoms, 2×2×2 k-mesh) on 16 vCPUs, summing to 17 min.", "r²SCAN single point, 12 runs (60 atoms, 4 k-points): 22 to 34 s each on 4 vCPUs (AMD EPYC), summing to 5.0 min.", "r²SCAN DFPT permittivity and Born charges with their ground state (20 atoms, 32 k-points, further k-points of its own for the field's response): 14 s on 16 vCPUs (AMD EPYC).", "phono3py and FourPhonon, phonon Boltzmann transport with three-phonon scattering and randomly sampled four-phonon processes, after a fit of force constants to given forces (20 atoms, 375 three-phonon q-points): 5.0 min on 16 vCPUs (AMD EPYC).", "Together these used 6.3 vCPU-hours."]}}